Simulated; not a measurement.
{"formula": "Y5Pd4Zn", "space_group": "P4/mmm", "property": "relaxed structure and formation energy", "method": {"name": "r²SCAN", "program": "dft", "known_error": "On alloys and other crystals with few anions or none in our tests, it missed measured formation enthalpies by 0.05 eV per atom and volumes by 1.5% on average. Its competing phases and elements may have used any of our builds. Put on one zero, their energies agreed within 0.13 meV per atom in nine of ten, but about one magnetic run in fifty ended in another state."}, "notes": ["A learned potential took the relaxation's first steps, and DFT finished it. No distortion of lower symmetry was looked for, except any that an order of spins or orbitals brings, so the crystal may be unstable against one.", "The hull is built from a list of measured and predicted phases of these elements, in the same method. Most of those were relaxed by a learned potential and then loosely by DFT, which in a few left the potential's cell as it was.", "In our tests the cohesive energies of 22 transition metals missed by 0.4 eV per atom on average, and a compound carries its elements' errors in proportion.", "The states at the Fermi level are averaged over about 0.1 eV.", "A label such as Y1 counts that element's sites, in the structure's order.", "The formation energy is relative to hcp Y (ferromagnetic in r²SCAN, unlike the real metal; the moments lower that metal by about 40 meV per Y atom), fcc Pd (ferromagnetic in r²SCAN, unlike the real metal; the moments lower that metal by about 10 meV per Pd atom) and hcp Zn.", "Our list of phases has no other structure of this formula, so none was compared."], "values": {"formation_energy_eV_per_atom": -0.786, "energy_above_hull_meV_per_atom": 28, "cohesive_energy_eV_per_atom": 4.63, "band_gap_eV": 0.0, "states_at_fermi_level_per_eV_per_atom": 0.61, "unenhanced_sommerfeld_coefficient_mJ_per_K2_per_mol_of_atoms": 1.44, "density_g_per_cm3": 7.18, "volume_Å3_per_atom": 21.65, "magnetic_order": "none", "dimensions_of_bonding": 3, "is_polar": false, "nearest_neighbours_Å": {"Y–Pd": 3.01, "Y–Zn": 3.07}, "neighbours": {"Y1": "8 Pd at 3.04 Å and 6 Y (2 at 3.49 and 4 at 3.51 Å)", "Y2": "8 Pd (4 at 3.03 and 4 at 3.05 Å) and 6 Y (1 at 3.47, 1 at 3.49 and 4 at 3.51 Å)", "Y3": "4 Pd at 3.01 Å, 4 Zn at 3.07 Å and 6 Y (1 at 3.47, 4 at 3.51 and 1 at 3.62 Å)", "Pd1": "8 Y (4 at 3.03 and 4 at 3.04 Å) and 6 Pd (1 at 3.50 and 5 at 3.51 Å)", "Pd2": "8 Y (4 at 3.01 and 4 at 3.05 Å), 5 Pd at 3.51 Å and 1 Zn at 3.51 Å", "Zn": "8 Y at 3.07 Å"}, "shortest_distances_of_other_pairs_Å": {"Zn–Zn": 3.51}, "lowest_mixture_of_other_formulas": [{"formula": "YPd", "space_group": "Cmcm", "share_of_atoms": 0.8, "formation_energy_eV_per_atom": -0.921, "structure_is_from": "the Materials Project"}, {"formula": "YZn", "space_group": "Pm-3m", "share_of_atoms": 0.2, "formation_energy_eV_per_atom": -0.386}], "energy_above_that_mixture_meV_per_atom": 28}, "structure": {"cell": {"a": 3.513, "c": 17.545}, "sites": [["Y", "1a", 0, 0, 0], ["Y", "2g", 0, 0, 0.1989], ["Y", "2g", 0, 0, 0.3969], ["Pd", "2h", 0.5, 0.5, 0.0998], ["Pd", "2h", 0.5, 0.5, 0.2999], ["Zn", "1d", 0.5, 0.5, 0.5]], "relaxed_in": "r²SCAN", "before_relaxation": {"source": "a calculated one from the Alexandria database", "space_group": "P4/mmm", "cell": {"a": 3.532, "c": 17.623}, "sites": [["Y", "1a", 0, 0, 0], ["Y", "2g", 0, 0, 0.1993], ["Y", "2g", 0, 0, 0.3981], ["Pd", "2h", 0.5, 0.5, 0.0998], ["Pd", "2h", 0.5, 0.5, 0.3001], ["Zn", "1d", 0.5, 0.5, 0.5]]}}, "notes_on_the_results": {"notes": ["No lower state came from starting with parallel spins."]}, "run_times": {"relaxation_and_ground_state": ["The learned potential PET-MAD, first guess at the structure, which DFT may not use (10 atoms): 13 s on 4 vCPUs (AMD EPYC).", "r²SCAN single point, 5 runs (10 atoms): from 10 s (144 k-points, light settings) to 19 s (392 k-points) on 4 vCPUs (AMD EPYC), summing to 82 s.", "r²SCAN relaxation (10 atoms, 256 k-points, 5 steps): 11 s on 16 vCPUs (AMD EPYC).", "r²SCAN single point with band energies (10 atoms, 256 k-points, bands at 130 k-points): 11 s on 16 vCPUs (AMD EPYC).", "Together these used 12 vCPU-minutes."]}}